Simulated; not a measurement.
{"formula": "K2CdO2", "space_group": "Pbcn", "property": "dielectric response", "method": {"name": "r²SCAN perturbation theory, at 0 K", "program": "dft", "known_error": "In our tests against measurements, in r²SCAN, electronic permittivities of main-group and closed-shell compounds were typically 4% too high (65 crystals), and static ones under 20 were 4% off (85, mostly measured at room temperature)."}, "notes": ["The indices and the reflectance, at normal incidence, hold well below the gap and above the vibrations, and the polarisability is by Clausius and Mossotti's relation. A single permittivity is a mean over directions, and the single index and the reflectance follow from the mean electronic permittivity. The principal indices are listed lowest first, and the birefringence is their spread.", "Tensors have x along a and y in the plane of a and b, and a Born tensor is that of the atom at its site's listed position, with a row for each direction of the field.", "The listed frequencies are harmonic, at Γ and transverse, with each degenerate set given once. Stability away from Γ wasn't calculated.", "The remaining notes are on the crystal's structure and ground state.", "The gap of an oxide of Zn, Cd, In or tetravalent Sn in r²SCAN is often half the real one."], "caution": "The crystal's structure or ground state is in some doubt; see the notes after the results.", "values": {"static_permittivity": 9.94, "electronic_permittivity": 3.34, "ionic_permittivity": 6.6, "refractive_index": 1.83, "principal_refractive_indices": [1.752, 1.787, 1.942], "birefringence": 0.19, "reflectance_below_the_gap": 0.086, "electronic_polarisability_Å3_per_formula_unit": 9.99, "static_permittivity_tensor": [[9.96, 0, 0], [0, 8.36, 0], [0, 0, 11.5]], "electronic_permittivity_tensor": [[3.07, 0, 0], [0, 3.19, 0], [0, 0, 3.77]], "born_charges_e": [{"site": "K", "mean": 1.13, "tensor": [[1.18, -0.05, -0.03], [-0.12, 1.17, 0.08], [0.03, 0.04, 1.03]]}, {"site": "Cd", "mean": 1.77, "tensor": [[1.26, 0, -0.14], [0, 1.51, 0], [-0.03, 0, 2.55]]}, {"site": "O", "mean": -2.01, "tensor": [[-1.81, 0.35, 0.05], [0.34, -1.93, -0.13], [-0.02, 0.1, -2.31]]}], "infrared_active_frequencies_cm-1": [36, 64, 85, 96, 110, 127, 134, 140, 148, 168, 189, 212, 227, 234, 297, 321, 339, 375, 415, 437], "permittivity_that_each_adds": [0.82, 1.0, 0.39, 0.07, 0.27, 0.02, 0.02, 0.33, 0.01, 0.14, 0.13, 0.81, 0.03, 0.51, 0.29, 1.0, 0.47, 0.14, 0.13, 0.01], "other_optical_frequencies_cm-1": [53, 70, 71, 73, 84, 92, 93, 94, 106, 111, 112, 124, 139, 141, 143, 158, 166, 168, 171, 189, 189, 194, 201, 209, 213, 219, 282, 306, 321, 340, 344, 351, 419, 421, 426, 440, 448], "highest_polar_longitudinal_frequency_cm-1": 478}, "structure": {"cell": {"a": 9.974, "b": 6.173, "c": 6.196}, "sites": [["K", "8d", 0.1554, 0.102, 0.1087], ["Cd", "4c", 0, 0.5388, 0.25], ["O", "8d", 0.0992, 0.3003, 0.4794]], "relaxed_in": "r²SCAN", "starting_structure": "a measured one from the Crystallography Open Database"}, "ground_state": {"method": "r²SCAN", "program": "dft", "energy_above_hull_meV_per_atom": 0, "magnetic_order": "none"}, "notes_on_the_results": {"notes": ["Of the 6.60 that the ions add to the mean permittivity, 1.00 comes from the vibration at 64 cm⁻¹ (kinetic energy 47% K and 44% Cd), 1.00 from that at 321 cm⁻¹ (86% O and 12% Cd) and 0.82 from that at 36 cm⁻¹ (56% Cd, 29% K and 15% O). The polar vibrations' mean frequency, weighted by what each adds and taken over inverse squares, is 80 cm⁻¹.", "The lowest optical vibration's kinetic energy is 56% Cd, 29% K and 15% O, and the highest one's 98% O.", "The structure's symmetry forbids piezoelectricity.", "The remaining notes are on the crystal's structure and ground state.", "Learned potentials relaxed some other structures of this formula and put them higher, and DFT didn't calculate them, so one may still be lower."]}, "run_times": {"this_property": ["r²SCAN DFPT Γ-point phonons, permittivity and Born charges with their ground state (20 atoms, 36 k-points, further k-points of its own for the field's response): 97 s on 16 vCPUs (AMD EPYC)."]}}